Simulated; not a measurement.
{"formula": "Ca2In3Si2", "space_group": "C2/m", "property": "Bader charges", "method": {"name": "r²SCAN, with Bader's analysis of the density", "program": "our DFT code", "known_error": "In our tests on over 100 crystals, our DFT code's and VASP's mean charges of an element differed by 0.01 e in the median, and by about 0.3 e at most, in perchlorates, where our DFT code's match a calculation with all the electrons."}, "notes": ["Sites are numbered by element in the order of the structure's list, and are given only where an element's atoms differ by 0.05 e or more.", "A Bader charge is not an oxidation state: in a salt it's usually smaller, and in an alloy it also counts how the atoms share the space.", "Our own script averages the atoms' charges, and gives any maximum of the density on a bond between two like atoms of a non-metal or metalloid to those atoms.", "Electrons between the atoms, as in an electride, count as an atom's unless the density has a maximum there."], "structure": {"cell": {"a": 10.844, "b": 4.355, "c": 7.187, "beta": 101.82}, "sites": [["Ca", "4i", 0.3766, 0, 0.6645], ["In", "2a", 0, 0, 0], ["In", "4i", 0.3098, 0, 0.1515], ["Si", "4i", 0.0894, 0, 0.6218]], "relaxed_in": "r²SCAN", "starting_structure": "a calculated one from the Alexandria database"}, "values": {"mean_charges_e": {"Ca": 1.34, "In": -0.2, "Si": -1.04}, "charges_of_unlike_sites_e": {"In1": -0.28, "In2": -0.16}, "mean_basin_volumes_Å3": {"Ca": 14.5, "In": 27.6, "Si": 27.1}}, "ground_state": {"method": "r²SCAN", "program": "our DFT code", "energy_above_hull_meV_per_atom": 116, "magnetic_order": "none"}, "run_times": {"this_property": ["Our DFT code, r²SCAN single point with Bader charges (7 atoms, 576 k-points): 7 s on 16 vCPUs (AMD EPYC)."]}}